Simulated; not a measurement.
{"formula": "C10H18Cu2N4O10", "space_group": "P-1", "property": "Bader charges", "method": {"name": "r²SCAN+rVV10, with Bader's analysis of the density", "program": "our DFT code", "known_error": "In our tests on over 100 crystals, our DFT code's and VASP's mean charges of an element differed by 0.01 e in the median, and by about 0.3 e at most, in perchlorates, where our DFT code's match a calculation with all the electrons."}, "notes": ["Sites are numbered by element in the order of the structure's list, and are given only where an element's atoms differ by 0.05 e or more.", "A Bader charge is not an oxidation state: in a salt it's usually smaller, and in an alloy it also counts how the atoms share the space.", "Our own script averages the atoms' charges, and gives any maximum of the density on a bond between two like atoms of a non-metal or metalloid to those atoms.", "The remaining notes are on the crystal's structure and ground state.", "r²SCAN binds monovalent Cu in oxides too weakly against divalent Cu and the metal, by about 0.1 eV for each Cu atom in our test against measurement. So it makes Cu₂O unstable against CuO and Cu, though the real one is stable.", "Without a U, the gap in r²SCAN+rVV10 of a compound with moments on an open d shell can be several times too narrow.", "r²SCAN+rVV10 can choose the wrong magnetic order, or give one to a crystal that really has none."], "caution": "The crystal's structure or ground state is in some doubt; see the notes after the results.", "values": {"mean_charges_e": {"N": -1.16, "H": 0.44, "Cu": 1.16, "C": 0.69, "O": -1.25}, "charges_of_unlike_sites_e": {"H1": 0.44, "H2": 0.43, "H3": 0.45, "H4": 0.61, "H5": 0.07, "H6": 0.61, "H7": 0.44, "H8": 0.47, "H9": 0.44, "C1": 1.76, "C2": -0.02, "C3": -0.04, "C4": 1.75, "C5": 0.0, "O1": -1.28, "O2": -1.23, "O3": -1.25, "O4": -1.24, "O5": -1.27}, "mean_basin_volumes_Å3": {"N": 15.0, "H": 3.6, "Cu": 11.7, "C": 7.9, "O": 16.2}}, "structure": {"cell": {"a": 7.155, "b": 7.398, "c": 7.615, "alpha": 89.85, "beta": 77.56, "gamma": 81.79}, "sites": [["N", "2i", 0.0285, 0.2723, 0.1826], ["N", "2i", 0.382, 0.6568, 0.8007], ["H", "2i", -0.0376, 0.2915, 0.3154], ["H", "2i", 0.082, 0.3891, 0.1419], ["H", "2i", 0.1406, 0.1674, 0.1645], ["H", "2i", 0.1512, 0.6153, 0.3798], ["H", "2i", 0.1807, 0.0276, 0.4223], ["H", "2i", 0.1982, 0.4809, 0.5256], ["H", "2i", 0.3861, 0.6733, 0.6671], ["H", "2i", 0.385, 0.5199, 0.8235], ["H", "2i", 0.5043, 0.6901, 0.8322], ["Cu", "2i", 0.1545, 0.7974, 0.9605], ["C", "2i", 0.1571, 0.1885, 0.7374], ["C", "2i", 0.3214, 0.0183, 0.4559], ["C", "2i", 0.339, 0.0963, 0.6163], ["C", "2i", 0.4545, 0.8364, 0.1676], ["C", "2i", 0.4804, 0.9223, 0.3379], ["O", "2i", 0.0811, 0.3429, 0.7016], ["O", "2i", 0.0829, 0.0923, 0.8643], ["O", "2i", 0.241, 0.586, 0.4586], ["O", "2i", 0.2918, 0.8916, 0.1273], ["O", "2i", 0.4135, 0.278, 0.9185]], "relaxed_in": "r²SCAN+rVV10", "starting_structure": "a measured one from the Crystallography Open Database"}, "ground_state": {"method": "r²SCAN+rVV10", "program": "our DFT code", "energy_above_hull_meV_per_atom": 117, "magnetic_order": "ferromagnetic", "kind_of_order_is_decided_in_this_method": false}, "notes_on_the_results": {"notes": ["The remaining notes are on the crystal's structure and ground state.", "The magnetic order is undecided, since the lowest states are too close to rank with confidence.", "The gap depends on the order: in r²SCAN+rVV10 and on the same k-points, another state, with opposed spins and no net moment, has a gap that is 0.09 eV wider."]}, "run_times": {"this_property": ["Our DFT code, r²SCAN+rVV10 single point with Bader charges (44 atoms, 120 k-points, spin-polarised): 4.7 min on 16 vCPUs (Intel Xeon)."]}}